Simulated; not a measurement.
{"formula": "CdF2", "space_group": "Fm-3m", "property": "sound speeds, the Debye temperature, and rough estimates of the thermal conductivity", "method": {"name": "Christoffel's equation for sound, starting from the crystal as relaxed in PBEsol", "program": "dft", "run_in": "PBEsol", "by_quantity": ["Debye temperature, longitudinal speed of sound, transverse speed of sound: PBEsol, from the elastic constants"], "in_general": "The elastic constants, from strained cells in the ground state's own method, give the speeds and the Debye temperature. Cahill's model gives the conductivity of a glass, and Slack's formula a rough one for the crystal, with no scattering calculated and the anharmonicity guessed from Poisson's ratio. In our test on 51 measured crystals, with r²SCAN's elastic constants, Slack's was typically off by a factor of 2.6, either way. The ground state's own program gives the stresses. Our own scripts fit the elastic constants to them, and apply the published formulas."}, "structure": {"cell": {"a": 5.383}, "sites": [["Cd", "4a", 0, 0, 0], ["F", "8c", 0.25, 0.25, 0.25]], "relaxed_in": "PBEsol", "starting_structure": "a measured one from the Crystallography Open Database"}, "values": {"longitudinal_sound_speed_of_a_polycrystal_in_km/s": 4.84, "shear_sound_speed_of_a_polycrystal_in_km/s": 2.2, "Debye_mean_of_the_sound_speeds_in_km/s": 2.42, "highest_sound_speed_in_any_direction_in_km/s": 5.34, "lowest_sound_speed_in_any_direction_in_km/s": 1.78, "acoustic_impedance_of_a_polycrystal_in_MRayl": 31.0, "Debye_temperature_from_the_elastic_constants_in_K": 307, "least_lattice_thermal_conductivity_at_300_K_by_Cahill's_model_in_W/(m_K)": 0.84, "lattice_thermal_conductivity_at_300_K_by_Slack's_formula_in_W/(m_K)": 3.0}, "notes_on_the_results": {"notes": ["Sound, from the elastic constants by the DFT code's PBEsol: in a polycrystal 4.84 km/s lengthwise and 2.20 in shear, from a bulk modulus of 109 GPa, a shear modulus of 30.9 GPa and a density of 6.40 g/cm³. Its acoustic impedance is 31.0 MRayl.", "The three waves' speeds in km/s are 5.34, 1.78 and 1.78 along a. Over all directions they range from 1.78 to 5.34.", "Debye temperature: 307 K, from a mean speed of 2.42 km/s, which is over the single crystal's directions and weights the slowest waves most.", "Cahill's model gives 0.84 W/(m K) at 300 K for the conductivity that its lattice would have as a glass, which is roughly the least that it could have.", "Slack's formula gives 3 W/(m K) at 300 K, for 3 atoms in the primitive cell and a Grüneisen parameter of 2.31, which is only guessed from Poisson's ratio, 0.37. No scattering of phonons was calculated."]}, "run_times": {"this_calculation": ["PBEsol relaxation in a fixed cell for the elastic constants, 2 runs (3 atoms, 8×8×8 k-mesh, 3 steps): 3 to 11 s each on 4 vCPUs (Intel Xeon)."]}}